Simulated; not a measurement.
{"formula": "KNpCl6", "space_group": "R-3", "property": "refractive index and optical absorption", "method": {"name": "r²SCAN+rVV10 by independent particles, moved to HSE06's gap, without excitons, local fields, phonons or spin–orbit coupling", "program": "dft", "known_error": "We have no test on magnets, and in our tests on 54 other crystals with direct gaps over 1.2 eV, it missed the refractive index measured below the gap by 3% on average."}, "notes": ["Spin–orbit coupling, which is left out, splits a partly filled f shell, and may change the gap and this spectrum markedly.", "The onsets share the error of HSE06's gap. We have no test on such magnets, and in our tests on four magnetic dioxides of actinides HSE06 missed the measured gap by 0.3 eV on average.", "The remaining notes are on the crystal's structure and ground state.", "A partly filled 5f shell has several states in r²SCAN, and a calculation can end in one that is up to 0.1 eV per atom above the lowest, with another gap and another ranking of the magnetic orders.", "The ground state's moments on neptunium are the spins alone, without the orbital moments that spin–orbit coupling brings. The real moments on neptunium, and their order, may be quite different, or they may vanish.", "r²SCAN puts the filled 5f levels of neptunium too high and the empty ones too low, so the real gap may be much wider than r²SCAN's, as it was by 1.5 to 2 eV in our tests of three dioxides.", "With spin–orbit coupling a gap in r²SCAN+rVV10 is usually too narrow, so it needn't be nearer the real one than the gap without.", "r²SCAN+rVV10 can choose the wrong magnetic order, or give one to a crystal that really has none."], "caution": "Some of these results are doubtful; see the notes after them.", "values": {"refractive_index_at_long_wavelengths": 1.89, "electronic_permittivity": 3.56, "refractive_index_at_589_nm": 1.96, "refractive_index_at_589_nm_by_polarisation": {"across c": 1.95, "along c": 2.0}, "birefringence_at_long_wavelengths": 0.047, "birefringence_at_589_nm": 0.06, "abbe_number": null, "onset_of_direct_absorption_at_1_per_μm_eV": 2.87, "onset_above_band_gap_eV": 0.22, "onset_of_direct_absorption_at_10_per_μm_eV": 3.56, "direct_absorption_at_589_nm_per_μm": 0, "efficiency_of_an_ideal_solar_cell_0.5_μm_thick_by_direct_absorption_percent": 5.2}, "structure": {"cell": {"a": 9.496, "c": 8.677}, "sites": [["K", "3a", 0, 0, 0], ["Np", "3b", 0, 0, 0.5], ["Cl", "18f", 0.0586, 0.2366, 0.6719]], "relaxed_in": "r²SCAN+rVV10", "starting_structure": "a calculated one, made by putting other elements into a structure from the Materials Project or the Crystallography Open Database and relaxing it with the learned potential PET-OMat"}, "ground_state": {"method": "r²SCAN+rVV10", "program": "dft", "energy_above_hull_meV_per_atom": 9, "magnetic_order": "antiferromagnetic", "kind_of_order_is_decided_in_this_method": false}, "notes_on_the_results": {"notes": ["Every transition is moved up by 1.57 eV, which makes the least direct gap 2.65 eV, as in HSE06. That is also its band gap.", "The transition across r²SCAN+rVV10's least direct gap is forbidden or nearly so: its Kane energy 2|p|²/m is under 0.01 eV. No transition at that point up to 3.0 eV higher has a mean Kane energy of 1 eV.", "Some polarisation reaches 1 per μm at 2.67 eV, and at 3.51 eV all of them do, a spread of 0.84 eV. By axis, it is first reached at 2.87 eV across c and 2.79 eV along c. In between, the strongest absorption falls back to 0.36 per μm, at 3.38 eV.", "Up to 10 eV, the mean ε₂, smoothed by 0.1 eV, has 6 peaks, of which the lowest in energy and the most prominent are 2.7 at 3.8 eV, 2.8 at 6.1 eV, 2.2 at 6.9 eV and 2.9 at 8.9 eV.", "The mean index rises by 0.0774 from 656 to 486 nm, for an Abbe number of 12.5, which doesn't count, since the crystal absorbs at or near those wavelengths.", "Sunlight (AM1.5G) offers 4.5 mA/cm² above the band gap of 2.65 eV, of which a film 500 nm thick on a mirror, with no reflection at its front, absorbs 2.4. With only the radiative loss of a perfect absorber with that gap, a film's efficiency would be 5.2%. That is as uncertain as the absorption near the edge.", "The shift exceeds the gap that it corrects, so the strength of the absorption near the edge is uncertain. Where that absorption is strong, the index is uncertain too, even at long wavelengths. In a magnet one shift for all transitions is crude, and those within an ion's own shell, which colour many such crystals, are missing. Its magnetic order, with its orbitals, has less symmetry than the given structure, and so adds to any difference between polarisations. Domains, or warmth, would average that part out. With Np, spin–orbit coupling could lower the edge by anything from almost nothing to about 1.2 eV, and no value from this spectrum is corrected for that. If p, d or f levels of Np form a band edge, spin–orbit coupling mixes them, which can brighten a weak or forbidden transition, though not one that parity forbids, and can shrink the spread between polarisations. r²SCAN+rVV10 misplaces the f levels of Np, so the transitions from or to them are unreliable.", "The order of its spins splits polarisations that the given structure makes alike, so the spread of the onsets is unsure, and the birefringence may owe something to that order.", "The remaining notes are on the crystal's structure and ground state.", "The crystal's strongest bonds, judged by their lengths, formed chains before its relaxation, and now form a three-dimensional network.", "The magnetic order is undecided, since the lowest states are too close to rank with confidence.", "The gap depends on the order: in r²SCAN+rVV10 and on the same k-points, another state, with a net moment of 2.0 μB per formula unit, has a gap that is 0.16 eV narrower.", "In its magnetic order, a distortion strains the crystal by up to 1.0% and shifts atoms by up to 0.04 Å, which is averaged out in the structure that is given."]}, "run_times": {"this_property": ["HSE06 single point with band energies, 2 runs (16 atoms, 18 k-points, bands at 6 k-points, spin-polarised): 16 to 17 min each on 16 vCPUs (AMD EPYC).", "PBEsol+U single point, 2 runs (16 atoms, 9 k-points, spin-polarised): 14 s to 3.1 min each on 4 vCPUs (AMD EPYC).", "PBEsol+U search for the lowest filling of the orbitals (16 atoms, 9 k-points, spin-polarised, light settings): 4.7 min on 4 vCPUs (AMD EPYC).", "r²SCAN+rVV10 single point with independent-particle optics, 2 runs (16 atoms, 108 k-points, spin-polarised): 1.9 min (1 k-point for the optics, 49 empty bands) and 16 min (105 empty bands, k·p interpolation between the k-points) on 16 vCPUs (AMD EPYC).", "Together these used 14 vCPU-hours."]}}